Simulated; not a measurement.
{"material": "amorphous Nb₀.₇Ga₀.₃O₂.₂ on Si", "family": "amorphous insulators on silicon, germanium and other cubic channels", "design": {"channel": "Si", "host": "Nb", "guest": "Ga", "share": 0.3, "nitrogen": 0}, "what": "one periodic stack of amorphous Nb₀.₇Ga₀.₃O₂.₂ and Si(001), with two interfaces", "formula": "Ga11Nb25O95Si88", "method": "A stack is periodic, with two abrupt interfaces on Si(001), and has no native oxide, interlayer, hydrogen or fixed charge. The insulator has just enough extra anions to take the electrons of the faces' cut bonds. The insulator was melted and quenched between the faces by the learned potential PET-MAD, with every mass set to 25 u, under restraints that keep the channel whole, its back bonds free of anions, the anions apart and the film unpolarised. Then r²SCAN relaxed it for up to about eight steps at one k-point, with the channel's inner planes held, and lined up the two sides by the potentials at their atoms. The insulator's edges are medians over 6 cells of the glass alone, which PET-MAD quenched and r²SCAN relaxed. They are from PBE0 with 1/ε∞ of exact exchange, in one snapshot of PET-MAD's zero-point and 300 K vibrations. The channel's edges are HSE06's at r²SCAN's lattice, with the valence edge raised as spin–orbit coupling raises r²SCAN's. The code is our DFT code, but for the channel's lattice and spin–orbit shift and the glass's ε∞, which are VASP's.", "check_against_measurements": {"summary": "This method failed its check, against internal photoemission from one group on 12 channels and photoemission from seven groups on silicon. Between channels, a change in the insulator's conduction edge over the channel's valence edge was 0.68 eV off (root mean square), where 0.5 was allowed and predicting no change gives 0.70. A change of insulator was 0.69 eV off for electrons, against 0.64, and 0.87 for holes, against 0.92. Without silica, both were about twice as far off as predicting no change. Against internal photoemission, the conduction edges of insulators other than silica lay 0.5 eV too low on silicon, on average, and 0.5 eV too high on germanium. Barriers for holes were 0.7 eV too high on average, and Al₂O₃'s and HfO₂'s on silicon 0.9 to 2.3 eV too high. Nine of the alloy channels weren't compared, SiGe among them. The channel's gap, which the barrier for electrons subtracts, is unchecked, as are the density, the permittivity and the bonds.", "properties": {}}, "caveats": ["The potential feels no long-range field, and it sets where the ions near the interface end up, and so the interface's dipole. Melting eight pairs again in r²SCAN moved their mean barriers by up to 0.7 eV, and the standard errors leave that out.", "A stack has a gap if r²SCAN gives it over 0.3 eV at its one k-point. The others are averaged in, and the mean is unsound if they are the majority.", "By our own rule, a cell is partly crystallised if its cations' strongest Bragg peak is over half a perfect crystal's. Glassy ones have 0.15 to 0.4 of it, and some lie between.", "The hybrid's gaps of these glasses can miss those of real films by about 2 eV either way. Silica's is 9.9 eV against a measured 8.9 (Afanas'ev and Stesmans, 2000)."], "this_stack": {"electron_barrier_ev": 0.272, "hole_barrier_ev": 4.279, "r2scan_gap_at_one_k_point_ev": 0.475}, "mean_of_all_stacks": {"electron_barrier_ev": 0.532, "hole_barrier_ev": 4.018, "percent_with_a_gap": 50.0}, "partly_crystallised": false, "strongest_bragg_peak_of_the_cations": 0.2, "mean_atom_of_the_channel_faces": {"bonds_to_insulator_anions": 2.0, "bonds_to_insulator_cations": 0.0, "bonds_along_the_face": 0.0, "share_with_under_four_bonds": 0.0}, "largest_force_left_ev_angstrom": 0.38, "quench_ps": 13.8, "structure_from_learned_potential": {"lattice_angstrom": [[10.88, 0.0, 0.0], [0.0, 10.88, 0.0], [0.0, 0.0, 34.265]], "sites_fractional": [["Si", 0.9789, 0.9735, 0.4012], ["Si", 0.2734, 0.2661, 0.3918], ["Si", 0.9686, 0.4725, 0.3979], ["Si", 0.2642, 0.7736, 0.3931], ["Si", 0.4731, 0.9812, 0.3904], ["Si", 0.7574, 0.269, 0.3987], ["Si", 0.4761, 0.474, 0.3974], ["Si", 0.7664, 0.7686, 0.4037], ["Si", 0.1192, 0.3741, 0.3581], ["Si", 0.3741, 0.126, 0.3515], ["Si", 0.1155, 0.8754, 0.3566], ["Si", 0.3719, 0.6209, 0.3582], ["Si", 0.6219, 0.3755, 0.3569], ["Si", 0.8719, 0.1225, 0.3618], ["Si", 0.6281, 0.8696, 0.3591], ["Si", 0.8679, 0.6251, 0.3605], ["Si", 0.9972, 0.2445, 0.3191], ["Si", 0.2432, 0.9978, 0.3164], ["Si", 0.995, 0.7447, 0.3183], ["Si", 0.2455, 0.4994, 0.318], ["Si", 0.5036, 0.2514, 0.3158], ["Si", 0.7494, 0.9997, 0.3193], ["Si", 0.5007, 0.7462, 0.3186], ["Si", 0.7478, 0.502, 0.3183], ["Si", 0.125, 0.125, 0.2778], ["Si", 0.375, 0.375, 0.2778], ["Si", 0.125, 0.625, 0.2778], ["Si", 0.375, 0.875, 0.2778], ["Si", 0.625, 0.125, 0.2778], ["Si", 0.875, 0.375, 0.2778], ["Si", 0.625, 0.625, 0.2778], ["Si", 0.875, 0.875, 0.2778], ["Si", 0.0, 0.0, 0.2381], ["Si", 0.25, 0.25, 0.2381], ["Si", 0.0, 0.5, 0.2381], ["Si", 0.25, 0.75, 0.2381], ["Si", 0.5, 0.0, 0.2381], ["Si", 0.75, 0.25, 0.2381], ["Si", 0.5, 0.5, 0.2381], ["Si", 0.75, 0.75, 0.2381], ["Si", 0.125, 0.375, 0.1984], ["Si", 0.375, 0.125, 0.1984], ["Si", 0.125, 0.875, 0.1984], ["Si", 0.375, 0.625, 0.1984], ["Si", 0.625, 0.375, 0.1984], ["Si", 0.875, 0.125, 0.1984], ["Si", 0.625, 0.875, 0.1984], ["Si", 0.875, 0.625, 0.1984], ["Si", 0.0, 0.25, 0.1588], ["Si", 0.25, 0.0, 0.1588], ["Si", 0.0, 0.75, 0.1588], ["Si", 0.25, 0.5, 0.1588], ["Si", 0.5, 0.25, 0.1588], ["Si", 0.75, 0.0, 0.1588], ["Si", 0.5, 0.75, 0.1588], ["Si", 0.75, 0.5, 0.1588], ["Si", 0.125, 0.125, 0.1191], ["Si", 0.375, 0.375, 0.1191], ["Si", 0.125, 0.625, 0.1191], ["Si", 0.375, 0.875, 0.1191], ["Si", 0.625, 0.125, 0.1191], ["Si", 0.875, 0.375, 0.1191], ["Si", 0.625, 0.625, 0.1191], ["Si", 0.875, 0.875, 0.1191], ["Si", 0.9972, 0.9984, 0.0755], ["Si", 0.2477, 0.2518, 0.0805], ["Si", 0.0012, 0.5038, 0.077], ["Si", 0.2497, 0.7504, 0.0776], ["Si", 0.4956, 0.9992, 0.0793], ["Si", 0.7553, 0.2498, 0.0798], ["Si", 0.5025, 0.4999, 0.082], ["Si", 0.7468, 0.759, 0.0783], ["Si", 0.1395, 0.3816, 0.0383], ["Si", 0.3637, 0.1203, 0.0411], ["Si", 0.1267, 0.8707, 0.0344], ["Si", 0.3817, 0.6186, 0.0414], ["Si", 0.6321, 0.3814, 0.0434], ["Si", 0.8703, 0.1337, 0.0349], ["Si", 0.6227, 0.8881, 0.0368], ["Si", 0.874, 0.6372, 0.0386], ["Si", 0.025, 0.2479, 0.9996], ["Si", 0.2204, 0.0296, 0.995], ["Si", 0.9963, 0.7484, 0.9927], ["Si", 0.3087, 0.4624, 0.9983], ["Si", 0.499, 0.2522, 0.0106], ["Si", 0.7011, 0.0536, 0.9954], ["Si", 0.52, 0.7287, 0.003], ["Si", 0.7279, 0.5282, 0.002], ["O", 0.9864, 0.6716, 0.512], ["O", 0.8146, 0.9004, 0.6622], ["O", 0.6844, 0.2161, 0.4366], ["O", 0.2906, 0.5248, 0.9566], ["Ga", 0.6461, 0.2122, 0.6137], ["O", 0.8646, 0.3698, 0.4102], ["O", 0.8103, 0.1653, 0.6289], ["O", 0.8177, 0.9938, 0.7469], ["O", 0.2437, 0.5726, 0.4891], ["O", 0.376, 0.3374, 0.5486], ["O", 0.8301, 0.7584, 0.8183], ["O", 0.6162, 0.0648, 0.5095], ["Nb", 0.0461, 0.0932, 0.8618], ["O", 0.2715, 0.989, 0.9532], ["Nb", 0.2654, 0.6132, 0.5818], ["O", 0.7463, 0.6153, 0.5934], ["Ga", 0.5921, 0.636, 0.4705], ["O", 0.2225, 0.1857, 0.4286], ["O", 0.9645, 0.0708, 0.8129], ["Ga", 0.0611, 0.4003, 0.8607], ["O", 0.9182, 0.425, 0.623], ["Nb", 0.0684, 0.5309, 0.4917], ["O", 0.0382, 0.5275, 0.7415], ["O", 0.9073, 0.1059, 0.56], ["Ga", 0.262, 0.9142, 0.907], ["O", 0.4071, 0.3503, 0.9881], ["O", 0.5956, 0.9276, 0.6919], ["O", 0.4454, 0.5678, 0.5763], ["O", 0.7119, 0.7172, 0.4442], ["O", 0.0386, 0.2573, 0.667], ["O", 0.2162, 0.1542, 0.5917], ["O", 0.5952, 0.3942, 0.824], ["O", 0.0757, 0.9133, 0.5442], ["O", 0.6374, 0.8237, 0.76], ["O", 0.0515, 0.0157, 0.4418], ["O", 0.0756, 0.4821, 0.8158], ["O", 0.8407, 0.7383, 0.7379], ["Nb", 0.7081, 0.689, 0.7855], ["Nb", 0.6242, 0.4476, 0.6929], ["O", 0.2582, 0.7442, 0.9105], ["O", 0.4599, 0.482, 0.6771], ["Nb", 0.3204, 0.5799, 0.6868], ["O", 0.9037, 0.3742, 0.8849], ["O", 0.9614, 0.0917, 0.9079], ["Ga", 0.8777, 0.9625, 0.9312], ["O", 0.6229, 0.6275, 0.9889], ["O", 0.4551, 0.7374, 0.4778], ["O", 0.6081, 0.3615, 0.7389], ["O", 0.4544, 0.7703, 0.9623], ["Nb", 0.1956, 0.4808, 0.7764], ["O", 0.2744, 0.1537, 0.6776], ["O", 0.158, 0.1419, 0.5189], ["O", 0.7854, 0.5301, 0.7714], ["O", 0.8574, 0.8811, 0.885], ["O", 0.2642, 0.9238, 0.4809], ["O", 0.5499, 0.7515, 0.6237], ["Nb", 0.9286, 0.4644, 0.9288], ["Nb", 0.9091, 0.1389, 0.763], ["Ga", 0.1785, 0.6173, 0.9325], ["Nb", 0.4983, 0.5342, 0.8259], ["Ga", 0.4826, 0.842, 0.6645], ["Nb", 0.74, 0.8788, 0.7167], ["O", 0.5102, 0.0454, 0.4314], ["O", 0.9466, 0.8579, 0.9656], ["O", 0.8333, 0.4209, 0.7019], ["Ga", 0.3218, 0.1798, 0.5413], ["O", 0.6532, 0.6424, 0.8387], ["O", 0.1209, 0.2448, 0.8577], ["O", 0.6643, 0.0387, 0.5957], ["O", 0.8735, 0.8722, 0.413], ["Ga", 0.5632, 0.9912, 0.5556], ["O", 0.2139, 0.7355, 0.4359], ["O", 0.0962, 0.4992, 0.9033], ["O", 0.7368, 0.0132, 0.9521], ["O", 0.5394, 0.607, 0.7788], ["O", 0.5939, 0.159, 0.9873], ["Ga", 0.9798, 0.7781, 0.5527], ["Nb", 0.0612, 0.0646, 0.5685], ["Nb", 0.8367, 0.9798, 0.6142], ["O", 0.2689, 0.7443, 0.5448], ["O", 0.2643, 0.5931, 0.7391], ["Nb", 0.5278, 0.4076, 0.5399], ["O", 0.3668, 0.8812, 0.4009], ["O", 0.0122, 0.0032, 0.619], ["O", 0.0213, 0.3887, 0.5073], ["O", 0.2212, 0.4159, 0.6838], ["O", 0.4858, 0.1952, 0.6319], ["O", 0.0301, 0.6678, 0.5918], ["Nb", 0.1945, 0.0723, 0.4697], ["O", 0.2233, 0.3293, 0.7556], ["O", 0.579, 0.8233, 0.5482], ["O", 0.6858, 0.6012, 0.6977], ["O", 0.3739, 0.9421, 0.6389], ["O", 0.4214, 0.894, 0.8859], ["O", 0.8716, 0.6174, 0.8984], ["O", 0.5371, 0.5219, 0.4367], ["O", 0.4145, 0.062, 0.568], ["Nb", 0.1723, 0.2661, 0.7024], ["O", 0.0402, 0.6307, 0.9647], ["Nb", 0.8909, 0.5723, 0.7224], ["O", 0.603, 0.571, 0.5215], ["Nb", 0.3478, 0.1031, 0.6275], ["O", 0.4477, 0.6046, 0.8757], ["O", 0.6296, 0.3245, 0.5726], ["Nb", 0.5512, 0.1589, 0.4714], ["O", 0.398, 0.7298, 0.6916], ["O", 0.8457, 0.8506, 0.5784], ["O", 0.3762, 0.3639, 0.4081], ["O", 0.5553, 0.3264, 0.4936], ["O", 0.1166, 0.1362, 0.9859], ["Ga", 0.7028, 0.3796, 0.7828], ["Nb", 0.4659, 0.7481, 0.9075], ["O", 0.0272, 0.5303, 0.4373], ["Nb", 0.8677, 0.2813, 0.6667], ["O", 0.9874, 0.3346, 0.9622], ["Nb", 0.2934, 0.7411, 0.4872], ["O", 0.3334, 0.4916, 0.8111], ["O", 0.6381, 0.7598, 0.9041], ["O", 0.7861, 0.48, 0.9608], ["O", 0.1809, 0.4972, 0.5612], ["O", 0.9283, 0.637, 0.6703], ["O", 0.8387, 0.1857, 0.7089], ["O", 0.1677, 0.9787, 0.8686], ["O", 0.2474, 0.6223, 0.6376], ["O", 0.6834, 0.3435, 0.6515], ["Nb", 0.7843, 0.7341, 0.873], ["O", 0.0583, 0.1737, 0.7404], ["Nb", 0.9028, 0.5876, 0.6191], ["Nb", 0.591, 0.6827, 0.5774], ["O", 0.3759, 0.1505, 0.4882], ["O", 0.8248, 0.2673, 0.7855]]}, "structure_after_r2scan": {"lattice_angstrom": [[10.88, 0.0, 0.0], [0.0, 10.88, 0.0], [0.0, 0.0, 34.265]], "sites_fractional": [["Si", 0.984, 0.972, 0.4012], ["Si", 0.2787, 0.2671, 0.3923], ["Si", 0.9634, 0.4729, 0.3982], ["Si", 0.2685, 0.7688, 0.3929], ["Si", 0.4739, 0.9761, 0.3903], ["Si", 0.7613, 0.2633, 0.3956], ["Si", 0.4826, 0.4712, 0.3961], ["Si", 0.7695, 0.7717, 0.4031], ["Si", 0.1213, 0.3764, 0.3603], ["Si", 0.3753, 0.1241, 0.3524], ["Si", 0.1194, 0.8725, 0.3571], ["Si", 0.3767, 0.6191, 0.3579], ["Si", 0.6242, 0.3717, 0.3557], ["Si", 0.8784, 0.1191, 0.3608], ["Si", 0.6301, 0.8695, 0.3588], ["Si", 0.8681, 0.6254, 0.3606], ["Si", 0.0007, 0.2468, 0.3192], ["Si", 0.244, 0.9977, 0.3165], ["Si", 0.9954, 0.745, 0.3182], ["Si", 0.2464, 0.4993, 0.3182], ["Si", 0.5022, 0.2496, 0.3154], ["Si", 0.7509, 0.9996, 0.3187], ["Si", 0.5019, 0.7467, 0.3182], ["Si", 0.7485, 0.5021, 0.3178], ["Si", 0.125, 0.125, 0.2778], ["Si", 0.375, 0.375, 0.2778], ["Si", 0.125, 0.625, 0.2778], ["Si", 0.375, 0.875, 0.2778], ["Si", 0.625, 0.125, 0.2778], ["Si", 0.875, 0.375, 0.2778], ["Si", 0.625, 0.625, 0.2778], ["Si", 0.875, 0.875, 0.2778], ["Si", 0.0, 0.0, 0.2381], ["Si", 0.25, 0.25, 0.2381], ["Si", 0.0, 0.5, 0.2381], ["Si", 0.25, 0.75, 0.2381], ["Si", 0.5, 0.0, 0.2381], ["Si", 0.75, 0.25, 0.2381], ["Si", 0.5, 0.5, 0.2381], ["Si", 0.75, 0.75, 0.2381], ["Si", 0.125, 0.375, 0.1984], ["Si", 0.375, 0.125, 0.1984], ["Si", 0.125, 0.875, 0.1984], ["Si", 0.375, 0.625, 0.1984], ["Si", 0.625, 0.375, 0.1984], ["Si", 0.875, 0.125, 0.1984], ["Si", 0.625, 0.875, 0.1984], ["Si", 0.875, 0.625, 0.1984], ["Si", 0.0, 0.25, 0.1588], ["Si", 0.25, 0.0, 0.1588], ["Si", 0.0, 0.75, 0.1588], ["Si", 0.25, 0.5, 0.1588], ["Si", 0.5, 0.25, 0.1588], ["Si", 0.75, 0.0, 0.1588], ["Si", 0.5, 0.75, 0.1588], ["Si", 0.75, 0.5, 0.1588], ["Si", 0.125, 0.125, 0.1191], ["Si", 0.375, 0.375, 0.1191], ["Si", 0.125, 0.625, 0.1191], ["Si", 0.375, 0.875, 0.1191], ["Si", 0.625, 0.125, 0.1191], ["Si", 0.875, 0.375, 0.1191], ["Si", 0.625, 0.625, 0.1191], ["Si", 0.875, 0.875, 0.1191], ["Si", 0.9964, 0.9982, 0.0756], ["Si", 0.2476, 0.2515, 0.0807], ["Si", 0.0019, 0.5036, 0.0772], ["Si", 0.2496, 0.7499, 0.0781], ["Si", 0.4954, 0.9987, 0.0795], ["Si", 0.7551, 0.2498, 0.08], ["Si", 0.5027, 0.5, 0.0822], ["Si", 0.7464, 0.7586, 0.0784], ["Si", 0.1389, 0.3813, 0.0384], ["Si", 0.3627, 0.1192, 0.0417], ["Si", 0.1259, 0.8689, 0.0348], ["Si", 0.3802, 0.6182, 0.0418], ["Si", 0.6311, 0.3799, 0.0438], ["Si", 0.8696, 0.1336, 0.0349], ["Si", 0.6217, 0.8871, 0.0367], ["Si", 0.8733, 0.6355, 0.0388], ["Si", 0.0255, 0.2465, 0.0002], ["Si", 0.2197, 0.028, 0.9967], ["Si", 0.9948, 0.7478, 0.9934], ["Si", 0.308, 0.4615, 0.9995], ["Si", 0.4977, 0.251, 0.0116], ["Si", 0.7006, 0.0528, 0.9964], ["Si", 0.52, 0.7259, 0.0039], ["Si", 0.7273, 0.526, 0.003], ["O", 0.0274, 0.7488, 0.5045], ["O", 0.8383, 0.9248, 0.6629], ["O", 0.694, 0.2069, 0.4344], ["O", 0.2888, 0.5244, 0.9577], ["Ga", 0.6693, 0.2172, 0.6105], ["O", 0.863, 0.3659, 0.4092], ["O", 0.8299, 0.1772, 0.6267], ["O", 0.8267, 0.0155, 0.7483], ["O", 0.2084, 0.571, 0.4955], ["O", 0.4018, 0.3371, 0.547], ["O", 0.8338, 0.7622, 0.8169], ["O", 0.6382, 0.0651, 0.5082], ["Nb", 0.0504, 0.1005, 0.8633], ["O", 0.275, 0.9852, 0.9554], ["Nb", 0.283, 0.6042, 0.5834], ["O", 0.766, 0.6184, 0.5882], ["Ga", 0.5932, 0.6373, 0.468], ["O", 0.2316, 0.1882, 0.4304], ["O", 0.9745, 0.0849, 0.8128], ["Ga", 0.0598, 0.4069, 0.8605], ["O", 0.9362, 0.4254, 0.6189], ["Nb", 0.0347, 0.5783, 0.4928], ["O", 0.0426, 0.5545, 0.739], ["O", 0.9273, 0.0993, 0.5587], ["Ga", 0.2636, 0.9135, 0.9087], ["O", 0.4059, 0.3495, 0.9889], ["O", 0.6125, 0.9413, 0.6882], ["O", 0.466, 0.5677, 0.5768], ["O", 0.7133, 0.7242, 0.4444], ["O", 0.0566, 0.2684, 0.6663], ["O", 0.2452, 0.1695, 0.5914], ["O", 0.6113, 0.4117, 0.8202], ["O", 0.1304, 0.9319, 0.5566], ["O", 0.6508, 0.8409, 0.7569], ["O", 0.0592, 0.0172, 0.4418], ["O", 0.0814, 0.4846, 0.8146], ["O", 0.853, 0.759, 0.7316], ["Nb", 0.7132, 0.703, 0.7823], ["Nb", 0.6398, 0.4556, 0.6899], ["O", 0.2574, 0.7436, 0.9107], ["O", 0.4735, 0.4857, 0.6776], ["Nb", 0.3395, 0.5937, 0.687], ["O", 0.9058, 0.3776, 0.885], ["O", 0.9596, 0.0939, 0.908], ["Ga", 0.8776, 0.9634, 0.9319], ["O", 0.6228, 0.6252, 0.9895], ["O", 0.4448, 0.7178, 0.4781], ["O", 0.631, 0.3695, 0.736], ["O", 0.4544, 0.7645, 0.9624], ["Nb", 0.1982, 0.4971, 0.7748], ["O", 0.2977, 0.1674, 0.6756], ["O", 0.1727, 0.149, 0.5183], ["O", 0.7967, 0.5501, 0.767], ["O", 0.8572, 0.8828, 0.8853], ["O", 0.2613, 0.9157, 0.4824], ["O", 0.571, 0.7552, 0.6209], ["Nb", 0.929, 0.4652, 0.9301], ["Nb", 0.9273, 0.1545, 0.7631], ["Ga", 0.1781, 0.6169, 0.9332], ["Nb", 0.5063, 0.5459, 0.8232], ["Ga", 0.5052, 0.846, 0.6614], ["Nb", 0.756, 0.903, 0.7149], ["O", 0.5195, 0.0347, 0.4316], ["O", 0.9511, 0.858, 0.9652], ["O", 0.8517, 0.4345, 0.6989], ["Ga", 0.3432, 0.1813, 0.5394], ["O", 0.6466, 0.6671, 0.8353], ["O", 0.1243, 0.2521, 0.8599], ["O", 0.6901, 0.0399, 0.5937], ["O", 0.8783, 0.8725, 0.4144], ["Ga", 0.5861, 0.9931, 0.5538], ["O", 0.2159, 0.7186, 0.4347], ["O", 0.0949, 0.5042, 0.9028], ["O", 0.7363, 0.0108, 0.9529], ["O", 0.5479, 0.6183, 0.7753], ["O", 0.5931, 0.1576, 0.9883], ["Ga", 0.0296, 0.799, 0.5549], ["Nb", 0.0861, 0.0863, 0.5708], ["Nb", 0.8633, 0.9914, 0.6129], ["O", 0.2807, 0.7329, 0.5449], ["O", 0.27, 0.61, 0.7368], ["Nb", 0.5519, 0.4062, 0.5363], ["O", 0.3671, 0.8786, 0.4036], ["O", 0.0323, 0.0351, 0.6222], ["O", 0.9579, 0.5046, 0.531], ["O", 0.2377, 0.4261, 0.6829], ["O", 0.5168, 0.1918, 0.6326], ["O", 0.0696, 0.6647, 0.5864], ["Nb", 0.2032, 0.0701, 0.4693], ["O", 0.2272, 0.3461, 0.7544], ["O", 0.5991, 0.8257, 0.5458], ["O", 0.6998, 0.6104, 0.695], ["O", 0.3902, 0.9476, 0.6389], ["O", 0.4224, 0.8928, 0.8872], ["O", 0.8656, 0.6178, 0.8974], ["O", 0.5474, 0.5173, 0.4354], ["O", 0.4398, 0.0672, 0.5679], ["Nb", 0.1912, 0.2764, 0.7004], ["O", 0.0374, 0.6296, 0.9645], ["Nb", 0.9, 0.5942, 0.7151], ["O", 0.6149, 0.574, 0.5192], ["Nb", 0.3741, 0.1094, 0.6266], ["O", 0.4542, 0.6039, 0.8739], ["O", 0.6554, 0.3257, 0.5695], ["Nb", 0.5656, 0.1518, 0.4693], ["O", 0.4297, 0.7353, 0.6921], ["O", 0.8907, 0.8524, 0.5821], ["O", 0.3828, 0.3631, 0.4089], ["O", 0.5732, 0.3216, 0.491], ["O", 0.1159, 0.1338, 0.9863], ["Ga", 0.7226, 0.3977, 0.7797], ["Nb", 0.4667, 0.746, 0.9079], ["O", 0.9956, 0.5289, 0.4414], ["Nb", 0.8847, 0.2924, 0.6651], ["O", 0.9884, 0.3343, 0.9624], ["Nb", 0.2833, 0.7346, 0.4872], ["O", 0.3399, 0.5084, 0.807], ["O", 0.6386, 0.7587, 0.9044], ["O", 0.7856, 0.479, 0.9613], ["O", 0.2163, 0.4665, 0.5735], ["O", 0.937, 0.6391, 0.6605], ["O", 0.8561, 0.2003, 0.7076], ["O", 0.1709, 0.9858, 0.8709], ["O", 0.2697, 0.6382, 0.6386], ["O", 0.7011, 0.3525, 0.649], ["Nb", 0.7833, 0.7378, 0.8724], ["O", 0.075, 0.18, 0.7388], ["Nb", 0.9276, 0.5848, 0.6085], ["Nb", 0.6078, 0.6831, 0.5741], ["O", 0.3913, 0.1417, 0.4881], ["O", 0.8506, 0.2915, 0.7833]]}, "definitions": "The barrier for holes is the channel's valence edge less the insulator's, and that for electrons is the insulator's conduction edge less the channel's. By our own rule, the glass's valence edge passes over one filled level for every 20 anions, which in oxides usually puts it 0.2 to 0.7 eV under the highest, and with nitrogen can put it further. Its conduction edge passes over up to as many empty levels that are spread over fewer than ten atoms.", "run_times": ["r²SCAN and HSE06 on the channel's crystal in our DFT code (8 atoms): 26 s on 16 vCPUs (Intel Xeon).", "melt, quench and vibrations of the glass with PET-MAD, 6 runs (96 atoms): 2,056 to 3,158 s each on 4 vCPUs (AMD EPYC).", "r²SCAN relaxation of the glass in our DFT code, 6 runs (96 atoms): 209 to 588 s each on 16 vCPUs (AMD EPYC, Intel Xeon).", "levels of the glass in our DFT code, once with HSE06 and twice with dielectric-dependent PBE0, 6 runs (96 atoms): 271 to 577 s each on 16 vCPUs (AMD EPYC, Intel Xeon).", "melt and quench of the insulator on the channel with PET-MAD, 10 runs (219 atoms): 1,063 to 1,536 s each on 16 vCPUs (AMD EPYC).", "r²SCAN relaxation of the stack in our DFT code, 10 runs (219 atoms): 153 to 436 s each on 16 vCPUs (AMD EPYC, Intel Xeon)."]}